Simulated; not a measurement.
{"formula": "Zr2RuCu", "space_group": "P4/mmm", "property": "orbital make-up of the electronic states", "method": {"name": "r²SCAN, with Löwdin's projections of the states", "program": "our DFT code", "known_error": "In our tests on 61 crystals, our DFT code and VASP agreed within 0.05 eV on a centre and 1 point on a share nine times in ten, but another choice of orbitals often changes a share by 10 to 60% of itself, and typically moves a centre by 0.1 eV, or by 0.3 for an early metal's d and 0.7 for a metal's p."}, "notes": ["Our DFT code projects the states on free atoms' orbitals, made orthogonal by Löwdin's method, and our own script averages over energy, so counts and shares are approximate.", "A shell's centre is the mean energy of the middle 80% of its filled states, over all its element's atoms, and its marks are the means around their 10% and 90% points. Its count includes its share of the bonds, so a formally empty shell has one too.", "Energies are from the Fermi level, and states are counted down to −12 eV, or −17 for Zr 4d. A shell may have gaps between its marks, so its centre is a mean and needn't be a level. Weight in a distant band can pull a mark far out, and the centre too.", "Densities of states are of both spins, and are converged to about 5%, except beside narrow peaks and in dips. Those at the Fermi level are averaged over about 0.1 eV, so beside a steep edge they take in its tail.", "The rest of the states lies in shells that aren't named, such as most elements' outer s, or in no orbital, as between the atoms. Most metals' empty p shells aren't projected on, so their neighbours' counts and shares take in part of that weight."], "structure": {"cell": {"a": 4.629, "c": 3.233}, "sites": [["Zr", "2e", 0, 0.5, 0.5], ["Ru", "1a", 0, 0, 0], ["Cu", "1c", 0.5, 0.5, 0]], "relaxed_in": "r²SCAN", "starting_structure": "a calculated one from the Alexandria database"}, "values": {"filled_shells": {"Zr 4d": {"electrons_per_atom": 3.1, "centre_eV": -2.42, "lower_mark_eV": -4.4, "upper_mark_eV": -0.3}, "Ru 4d": {"electrons_per_atom": 7.4, "centre_eV": -2.66, "lower_mark_eV": -4.0, "upper_mark_eV": -1.5}, "Cu 3d": {"electrons_per_atom": 9.6, "centre_eV": -3.44, "lower_mark_eV": -4.1, "upper_mark_eV": -2.4}}, "states_at_the_fermi_level_per_eV_per_atom": 0.73, "mean_states_per_eV_per_atom_in_ranges_from_the_fermi_level": {"−1.5 to 0 eV": 0.61, "−0.3 to 0 eV": 0.71, "0 to 0.3 eV": 0.71, "0 to 1.5 eV": 0.87}, "shares_at_the_fermi_level_percent": {"Zr 4d": 63, "Ru 4d": 12, "Cu 3d": 7, "the rest": 18}, "states_at_the_fermi_level_per_eV_per_atom_of_its_element": {"Zr 4d": 0.93, "Ru 4d": 0.35, "Cu 3d": 0.21}}, "ground_state": {"method": "r²SCAN", "program": "our DFT code", "energy_above_hull_meV_per_atom": 52, "magnetic_order": "none"}, "notes_on_the_results": {"notes": ["Within 1.5 eV of the Fermi level the density of states, per eV and atom and averaged over about 0.1 eV, is highest (1.39) at +1.45 eV. Within 1.5 eV of the Fermi level it is lowest (0.42) at −1.30 eV."]}, "run_times": {"this_property": ["Our DFT code, r²SCAN single point with density of states (4 atoms, 704 k-points, 3,920-point k-mesh for the density of states): 21 s on 4 vCPUs (AMD EPYC)."]}}